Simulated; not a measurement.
{"material": "P6₄22 TaSi₂(10-11) on Fm-3m Cu(100)", "family": "joints between two conductors", "design": {"substrate": "Cu", "film": "TaSi2", "fit": 1}, "method": "One abrupt interface between two stoichiometric slabs in vacuum, at 0 K, with the film strained to the substrate. Indices are on the axes of each space group's standard setting. Each crystal was relaxed beforehand in r²SCAN+rVV10 in VASP. The learned potential PET-MAD ranked its faces and endings, and with D3 chose the arrangement, and but for magnetic metals and some other magnets set the film's thinning and inner displacements and each slab's far face, which DFT holds as they are. r²SCAN+rVV10 in our DFT code (PAW, 480 eV, dipole correction) relaxed up to 6 Å on each side of the interface, and the same atoms of each slab alone, for up to three pairs of endings. The values are those of the pair with the highest work of separation less the cost of its two cuts, which is the potential's less what the bare slabs gain in DFT.", "check_against_measurements": {"summary": "The works were compared with published values for 30 pairs. The 6 pairs of solid elements, whose values rest on estimated surface energies, were 0.27 J/m² off (root mean square), but the 24 of a metal on a carbide, nitride or boride, mostly measured as liquid drops and then raised by 28% (the median by which the solid metals' calculated surface energies exceed their liquids' measured surface tensions), were 1.3 J/m² too high on average, and their differences hardly beat predicting none (1.15 against 1.26 J/m²). The work functions of 41 faces, nearly all of elements, were 0.31 eV off, and 0.11 eV too low on average. Works between other compounds, and the distance, are unchecked. About a fifth of the library was added after this comparison: most of its magnets, ordered alloys and semimetals, every crystal of over 24 atoms, and those with Pr, Nd or a noble gas.", "properties": {"work of separation": {"bar": "missed, with an error in a change of 1.18 J/m², against a bar of 0.45 and 1.44 for predicting no change", "least_change_taken_as_resolved": "1.45 J/m²"}, "contact potential": {"bar": "missed, with an error in a change of 0.41 eV, against a bar of 0.30 and 0.82 for predicting no change", "least_change_taken_as_resolved": "0.45 eV"}}}, "warnings": ["Nothing tests how far the two crystals would react in time, or whether this interface could be grown. Other faces, endings or oxygen contents can give very different values."], "substrate": {"formula": "Cu", "space_group": "Fm-3m", "lattice_lengths_A": [3.569, 3.569, 3.569], "face": "(100)", "cells_in_the_ending": 1, "outer_planes_before_relaxing": "Cu, Cu at 1.8 Å", "bare_work_function_eV": 4.58}, "film": {"formula": "TaSi2", "space_group": "P6_422", "lattice_lengths_A": [4.767, 4.767, 6.553], "face": "(10-11)", "cells_in_the_ending": 1, "outer_planes_before_relaxing": "Si, TaSi at 0.5 Å, Ta at 1.1 Å, TaSi at 1.7 Å", "on_the_relaxed_bare_face": "each element's outermost atom lies at a depth of 0.0 Å for Si and 0.6 Å for Ta", "note": "The lattice lengths are the unstrained crystal's, and the bare levels the strained film's.", "bare_work_function_eV": 4.57}, "fit": "2 cells of TaSi₂(10-11) on 11 of Cu(100), with [2-1-1-3] along [01-2], in 70.1 Å² and 149 atoms; the film is strained by −0.3% and −4.9% in the plane and +1.1% along its normal", "values": {"work_of_separation_J_per_m2": 3.22, "shortest_distance_across_A": 2.26, "contact_potential_eV": -0.01}, "standard_errors": {"work_of_separation_J_per_m2": 0.15, "contact_potential_eV": 0.22, "shortest_distance_across_A": 0.04}, "definitions": {"work_of_separation_J_per_m2": "The energy to part the interface into two relaxed slabs, with the film still strained.", "shortest_distance_across_A": "The shortest distance between an atom of the substrate and one of the film.", "contact_potential_eV": "The film's work function less the substrate's, on the bare faces that join.", "standard_errors": "Rough allowances for tied endings, a field in a slab, charge in r²SCAN's bands or a semimetal's gap on the k-mesh. They aren't statistical, and leave out the method's own error."}, "search": ["the learned potential PET-MAD, with D3's dispersion, relaxed 30 placings of 3 pairs of endings, and has a work of separation of 3.70 J/m² for this one", "TaSi₂ ends, before relaxing and in one cell of its face, in Si, TaSi at 0.5 Å, Ta at 1.1 Å, TaSi at 1.7 Å", "TaSi₂ is chiral, and the search may have laid it in either hand"], "other_endings": ["in the same DFT with TaSi₂ ending in Si₂, Si at 0.7 Å, TaSi at 1.2 Å, Ta at 1.8 Å, which ranks 0.09 J/m² behind: contact potential +0.43 eV and work of separation 3.12 J/m², with a bare work function of 5.01 eV for TaSi₂ and Si–Cu nearest across (its joined cell's furthest atom, of Cu, moved 1.31 Å; less sure, for a rearranged joined cell)", "in the same DFT with TaSi₂ ending in Si, Si at 0.7 Å, TaSi at 1.2 Å, Ta at 1.8 Å (the cut goes through a plane of Si₂, and leaves it partly filled, with Si), which ranks 0.15 J/m² behind: contact potential +0.06 eV and work of separation 2.93 J/m², with a bare work function of 4.64 eV for TaSi₂ and Si–Cu nearest across (its joined cell's furthest atom, of Cu, moved 1.03 Å; less sure, for a rearranged bare slab)", "another pair of endings ties with the first, in this ranking or in the potential's alone, so its values could have come first"], "bonding": "shortest distance across 2.26 Å (Si–Cu, the film's atom first); contacts within 1.17 times their covalent radii and 0.7 Å of both atoms' shortest: Si–Cu 20.0 per nm² at 2.26–2.75 Å, Ta–Cu 18.6 per nm² at 2.58–3.19 Å", "structure": {"cell_A": [[2.524, 7.572, 0.0], [-7.572, 5.048, 0.0], [0.0, 0.0, 40.32]], "symbols": "Cu Cu Cu Cu Cu Cu Cu Cu Cu Cu Cu Cu Cu Cu Cu Cu Cu Cu Cu Cu Cu Cu Cu Cu Cu Cu Cu Cu Cu Cu Cu Cu Cu Cu Cu Cu Cu Cu Cu Cu Cu Cu Cu Cu Cu Cu Cu Cu Cu Cu Cu Cu Cu Cu Cu Cu Cu Cu Cu Cu Cu Cu Cu Cu Cu Cu Cu Cu Cu Cu Cu Cu Cu Cu Cu Cu Cu Si Si Si Si Ta Ta Ta Si Si Si Si Si Si Ta Ta Ta Si Si Si Si Si Si Ta Ta Ta Si Si Si Si Si Si Ta Ta Ta Si Si Si Si Si Si Ta Ta Ta Si Si Si Si Si Si Ta Ta Ta Si Si Si Si Si Si Ta Ta Ta Si Si Si Si Si Si Ta Ta Ta Si Si", "substrate_atoms": 77, "positions_from_the_learned_potential_A": [[-5.05, 5.05, 7.44], [-3.79, 6.31, 9.16], [-5.05, 5.05, 10.93], [-3.79, 6.31, 12.69], [-5.04, 5.05, 14.43], [-3.79, 6.28, 16.15], [-5.11, 4.9, 17.89], [-5.05, 7.57, 7.44], [-3.79, 8.83, 9.16], [-5.05, 7.57, 10.93], [-3.79, 8.83, 12.69], [-5.06, 7.58, 14.46], [-3.72, 8.9, 16.15], [-5.01, 7.65, 17.71], [-5.05, 10.09, 7.44], [-3.79, 11.36, 9.16], [-5.05, 10.1, 10.93], [-3.79, 11.36, 12.69], [-5.06, 10.1, 14.42], [-3.79, 11.38, 16.11], [-4.99, 10.23, 17.85], [-2.52, 2.52, 7.44], [-1.26, 3.78, 9.16], [-2.52, 2.52, 10.93], [-1.26, 3.79, 12.69], [-2.5, 2.51, 14.45], [-1.26, 3.77, 16.27], [-2.51, 2.37, 18.0], [-2.52, 5.05, 7.44], [-1.26, 6.31, 9.16], [-2.52, 5.05, 10.93], [-1.26, 6.31, 12.69], [-2.52, 5.01, 14.45], [-1.29, 6.27, 16.24], [-2.66, 5.1, 17.94], [-2.52, 7.57, 7.44], [-1.26, 8.83, 9.16], [-2.52, 7.57, 10.93], [-1.26, 8.83, 12.69], [-2.52, 7.56, 14.44], [-1.26, 8.8, 16.2], [-2.61, 7.64, 18.03], [-2.52, 10.09, 7.44], [-3.79, 3.78, 9.16], [-2.52, 10.1, 10.93], [-3.79, 3.79, 12.69], [-2.5, 10.09, 14.41], [-3.79, 3.71, 16.21], [-2.45, 10.02, 18.18], [-5.05, 12.62, 7.44], [-6.31, 6.31, 9.16], [-7.57, 5.05, 10.93], [-6.31, 6.31, 12.69], [-0.01, 0.01, 14.41], [-6.35, 6.28, 16.2], [-0.09, 0.09, 18.33], [0.0, 2.52, 7.44], [1.26, 3.78, 9.16], [0.0, 2.52, 10.93], [1.26, 3.79, 12.69], [-0.0, 2.54, 14.46], [1.22, 3.86, 16.18], [0.09, 2.58, 18.05], [0.0, 5.05, 7.44], [1.26, 6.31, 9.16], [0.0, 5.05, 10.93], [1.26, 6.31, 12.69], [-0.02, 5.06, 14.44], [1.26, 6.35, 16.19], [0.12, 5.06, 18.17], [0.0, 7.57, 7.44], [-1.26, 1.26, 9.16], [0.0, 7.57, 10.93], [-1.26, 1.26, 12.69], [-0.01, 7.57, 14.45], [-1.23, 1.24, 16.24], [-0.04, 7.46, 17.93], [-3.71, 10.94, 32.79], [-5.56, 9.37, 32.88], [-5.69, 6.01, 32.21], [0.56, 5.46, 31.51], [-1.63, 9.97, 31.57], [-3.37, 5.47, 31.11], [-4.57, 9.81, 30.38], [-5.61, 4.34, 30.41], [-4.93, 7.28, 29.96], [-3.28, 3.59, 29.31], [1.55, 6.58, 29.22], [1.2, 4.16, 28.65], [-3.82, 10.99, 28.12], [-4.8, 5.5, 28.09], [-4.08, 8.52, 27.52], [-3.98, 2.75, 26.95], [-2.52, 4.88, 26.89], [-5.58, 10.36, 26.41], [-3.95, 6.65, 25.79], [-5.42, 4.59, 25.72], [-3.22, 9.74, 25.13], [-3.21, 3.93, 24.64], [-5.46, 8.53, 24.6], [-4.74, 11.56, 24.02], [-4.62, 5.78, 23.44], [0.61, 5.39, 23.39], [-2.44, 10.87, 22.88], [-4.61, 9.71, 22.3], [-2.29, 5.1, 22.23], [-6.39, 5.16, 21.62], [-0.05, 4.45, 21.16], [1.42, 6.52, 21.04], [-4.08, 4.47, 20.45], [-5.31, 8.86, 20.03], [-3.83, 11.0, 19.81], [-5.73, 6.36, 19.5], [0.08, 8.42, 32.79], [-1.78, 6.85, 32.88], [-1.9, 3.49, 32.21], [-3.23, 7.99, 31.51], [2.15, 7.45, 31.57], [0.42, 2.95, 31.11], [-0.78, 7.29, 30.38], [-1.82, 1.81, 30.41], [-1.14, 4.75, 29.96], [-7.07, 6.12, 29.31], [-2.24, 9.11, 29.22], [-2.58, 6.69, 28.65], [-0.03, 8.47, 28.12], [-1.01, 2.97, 28.09], [-0.3, 6.0, 27.52], [-0.19, 0.23, 26.95], [-6.31, 7.4, 26.89], [-1.79, 7.83, 26.41], [-0.16, 4.12, 25.79], [-1.63, 2.07, 25.72], [0.56, 7.22, 25.13], [-6.99, 6.45, 24.65], [-1.68, 6.01, 24.6], [-0.96, 9.05, 24.02], [-0.85, 3.26, 23.45], [-3.18, 7.91, 23.37], [1.33, 8.33, 22.92], [-0.82, 7.18, 22.32], [-6.05, 7.61, 22.25], [-2.65, 2.67, 21.65], [-3.87, 6.94, 21.07], [-2.39, 9.03, 21.06], [-0.35, 1.93, 20.63], [-1.49, 6.35, 20.05], [-0.06, 8.48, 19.97], [-1.6, 3.84, 19.49]], "relaxed_positions_A": [[-5.05, 5.05, 7.44], [-3.79, 6.31, 9.16], [-5.05, 5.05, 10.93], [-3.79, 6.31, 12.69], [-5.04, 5.05, 14.46], [-3.78, 6.28, 16.18], [-5.14, 4.92, 17.95], [-5.05, 7.57, 7.44], [-3.79, 8.83, 9.16], [-5.05, 7.57, 10.93], [-3.79, 8.83, 12.69], [-5.05, 7.59, 14.5], [-3.71, 8.9, 16.19], [-4.98, 7.63, 17.77], [-5.05, 10.09, 7.44], [-3.79, 11.36, 9.16], [-5.05, 10.1, 10.93], [-3.79, 11.36, 12.69], [-5.06, 10.11, 14.45], [-3.79, 11.39, 16.16], [-4.95, 10.21, 17.91], [-2.52, 2.52, 7.44], [-1.26, 3.78, 9.16], [-2.52, 2.52, 10.93], [-1.26, 3.79, 12.69], [-2.5, 2.51, 14.48], [-1.26, 3.77, 16.32], [-2.52, 2.39, 18.08], [-2.52, 5.05, 7.44], [-1.26, 6.31, 9.16], [-2.52, 5.05, 10.93], [-1.26, 6.31, 12.69], [-2.52, 5.01, 14.49], [-1.28, 6.28, 16.29], [-2.7, 5.11, 18.01], [-2.52, 7.57, 7.44], [-1.26, 8.83, 9.16], [-2.52, 7.57, 10.93], [-1.26, 8.83, 12.69], [-2.51, 7.55, 14.46], [-1.25, 8.81, 16.24], [-2.58, 7.63, 18.04], [-2.52, 10.09, 7.44], [-3.79, 3.78, 9.16], [-2.52, 10.1, 10.93], [-3.79, 3.79, 12.69], [-2.5, 10.1, 14.43], [-3.79, 3.71, 16.27], [-2.44, 10.04, 18.21], [-5.05, 12.62, 7.44], [-6.31, 6.31, 9.16], [-7.57, 5.05, 10.93], [-6.31, 6.31, 12.69], [-0.01, 0.02, 14.44], [-6.36, 6.29, 16.23], [-0.08, 0.06, 18.35], [0.0, 2.52, 7.44], [1.26, 3.78, 9.16], [0.0, 2.52, 10.93], [1.26, 3.79, 12.69], [-0.01, 2.54, 14.49], [1.24, 3.85, 16.24], [0.1, 2.58, 18.11], [0.0, 5.05, 7.44], [1.26, 6.31, 9.16], [0.0, 5.05, 10.93], [1.26, 6.31, 12.69], [-0.02, 5.06, 14.48], [1.27, 6.36, 16.25], [0.12, 5.08, 18.18], [0.0, 7.57, 7.44], [-1.26, 1.26, 9.16], [0.0, 7.57, 10.93], [-1.26, 1.26, 12.69], [-0.0, 7.57, 14.48], [-1.23, 1.25, 16.3], [-0.04, 7.5, 18.0], [-3.74, 10.9, 32.93], [-5.59, 9.33, 33.02], [-5.72, 5.97, 32.35], [0.53, 5.42, 31.65], [-1.66, 9.93, 31.71], [-3.4, 5.43, 31.24], [-4.6, 9.77, 30.52], [-5.64, 4.3, 30.55], [-4.96, 7.23, 30.1], [-3.31, 3.55, 29.45], [1.52, 6.54, 29.36], [1.18, 4.12, 28.79], [-3.84, 10.95, 28.26], [-4.82, 5.46, 28.23], [-4.11, 8.48, 27.66], [-4.0, 2.71, 27.09], [-2.55, 4.83, 27.03], [-5.61, 10.31, 26.55], [-3.98, 6.6, 25.93], [-5.45, 4.55, 25.86], [-3.25, 9.7, 25.26], [-3.23, 3.91, 24.76], [-5.48, 8.51, 24.71], [-4.75, 11.54, 24.14], [-4.65, 5.75, 23.54], [0.59, 5.37, 23.51], [-2.47, 10.84, 22.99], [-4.62, 9.68, 22.4], [-2.32, 5.09, 22.32], [-6.4, 5.15, 21.69], [-0.06, 4.46, 21.24], [1.45, 6.51, 21.17], [-4.08, 4.48, 20.51], [-5.35, 8.89, 20.09], [-3.81, 10.97, 19.9], [-5.75, 6.38, 19.57], [0.05, 8.37, 32.93], [-1.81, 6.8, 33.02], [-1.93, 3.45, 32.35], [-3.26, 7.94, 31.65], [2.13, 7.41, 31.71], [0.39, 2.91, 31.24], [-0.81, 7.25, 30.52], [-1.85, 1.77, 30.55], [-1.17, 4.71, 30.1], [-7.1, 6.07, 29.45], [-2.27, 9.06, 29.36], [-2.61, 6.64, 28.79], [-0.06, 8.43, 28.26], [-1.04, 2.93, 28.23], [-0.33, 5.96, 27.66], [-0.22, 0.19, 27.09], [-6.33, 7.36, 27.03], [-1.82, 7.79, 26.55], [-0.19, 4.08, 25.93], [-1.66, 2.02, 25.86], [0.54, 7.18, 25.26], [-7.01, 6.43, 24.76], [-1.7, 5.98, 24.71], [-0.97, 9.02, 24.14], [-0.87, 3.23, 23.55], [-3.2, 7.89, 23.46], [1.32, 8.31, 23.02], [-0.83, 7.15, 22.42], [-6.07, 7.61, 22.34], [-2.67, 2.67, 21.74], [-3.89, 6.97, 21.11], [-2.36, 9.03, 21.17], [-0.37, 1.95, 20.72], [-1.52, 6.37, 20.12], [-0.03, 8.45, 20.07], [-1.56, 3.87, 19.53]], "largest_force_eV_per_A": 0.061}, "run_times": ["structure search with the learned potential PET-MAD and D3 (149 atoms): 305 s on 16 vCPUs (AMD EPYC).", "r²SCAN+rVV10 relaxation of a slab in our DFT code, 7 runs (72 to 149 atoms): 48 to 649 s each on 16 vCPUs (AMD EPYC, Intel Xeon).", "r²SCAN+rVV10 single point of a slab in our DFT code, 7 runs (72 to 149 atoms): 38 to 425 s each on 16 vCPUs (AMD EPYC)."]}